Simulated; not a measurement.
{"formula": "Cs3AuPb4", "space_group": "Pmmn", "property": "orbital make-up of the electronic states", "method": {"name": "r²SCAN, with Löwdin's projections of the states", "program": "our DFT code", "known_error": "In our tests on 61 crystals, our DFT code and VASP agreed within 0.05 eV on a centre and 1 point on a share nine times in ten, but another choice of orbitals often changes a share by 10 to 60% of itself, and typically moves a centre by 0.1 eV, or by 0.3 for an early metal's d and 0.7 for a metal's p."}, "notes": ["Our DFT code projects the states on free atoms' orbitals, made orthogonal by Löwdin's method, and our own script averages over energy, so counts and shares are approximate.", "A shell's centre is the mean energy of the middle 80% of its filled states, over all its element's atoms, and its marks are the means around their 10% and 90% points. Its count includes its share of the bonds, so a formally empty shell has one too.", "Energies are from the valence-band top, and states are counted down to −12 eV, or −17 for Cs 5p, Pb 6s and Pb 6p. A shell may have gaps between its marks, so its centre is a mean and needn't be a level. Weight in a distant band can pull a mark far out, and the centre too.", "The shares of the highest filled and the lowest empty state are means over any states that are degenerate with them. Those within 0.3 eV can differ, since a flatter band nearby can outweigh that state.", "The rest of the states lies in shells that aren't named, such as most elements' outer s, or in no orbital, as between the atoms. Most metals' empty p shells aren't projected on, so their neighbours' counts and shares take in part of that weight.", "The empty d shell of Cs isn't projected on, so the other atoms' shares take in part of that weight.", "These states are calculated without spin–orbit coupling, which would split Au 5d, Cs 5p and Pb 6p.", "The remaining notes are on the crystal's structure and ground state.", "In an intermetallic compound, boride, carbide or silicide of a transition metal, the gap in r²SCAN can be too wide as well as too narrow."], "structure": {"origin_choice": 2, "cell": {"a": 7.477, "b": 14.1, "c": 6.934}, "sites": [["Cs", "2a", 0.25, 0.25, 0.0479], ["Cs", "4e", 0.25, 0.0021, 0.6743], ["Au", "2b", 0.25, 0.75, 0.8158], ["Pb", "4e", 0.25, 0.6357, 0.1676], ["Pb", "4f", 0.5318, 0.25, 0.5345]], "relaxed_in": "r²SCAN", "starting_structure": "a calculated one from the Materials Project"}, "values": {"filled_shells": {"Cs 5p": {"electrons_per_atom": 6.0, "centre_eV": -9.85, "lower_mark_eV": -10.1, "upper_mark_eV": -9.6}, "Au 5d": {"electrons_per_atom": 9.7, "centre_eV": -3.78, "lower_mark_eV": -4.1, "upper_mark_eV": -3.5}, "Pb 6s": {"electrons_per_atom": 1.7, "centre_eV": -7.81, "lower_mark_eV": -10.4, "upper_mark_eV": -4.6}, "Pb 6p": {"electrons_per_atom": 2.8, "centre_eV": -1.38, "lower_mark_eV": -6.4, "upper_mark_eV": -0.3}}, "shares_within_0.3_eV_of_the_valence_band_top_percent": {"Pb 6p": 89, "Au 5d": 3, "Pb 6s": 2, "the rest": 6}, "shares_within_0.3_eV_of_the_conduction_band_bottom_percent": {"Pb 6p": 65, "Pb 6s": 2, "Au 5d": 1, "the rest": 32}, "shares_of_the_highest_filled_state_percent": {"Pb 6p": 92, "Au 5d": 1, "the rest": 6}, "shares_of_the_lowest_empty_state_percent": {"Pb 6p": 66, "Au 5d": 2, "Pb 6s": 1, "the rest": 31}}, "ground_state": {"method": "r²SCAN", "program": "our DFT code", "energy_above_hull_meV_per_atom": 0, "magnetic_order": "none"}, "notes_on_the_results": {"notes": ["The highest energy at which Cs 5p holds most of the states is −9.46 eV, and the next band begins 1.65 eV above that."]}, "run_times": {"this_property": ["Our DFT code, r²SCAN single point with density of states (16 atoms, 60 k-points, 256-point k-mesh for the density of states): 54 s on 16 vCPUs (Intel Xeon)."]}}